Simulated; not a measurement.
{"formula": "ScCoGa4", "space_group": "Cmcm", "property": "relaxed structure and formation energy", "method": {"name": "r²SCAN", "program": "dft", "known_error": "On alloys and other crystals with few anions or none in our tests, it missed measured formation enthalpies by 0.05 eV per atom and volumes by 1.5% on average. Its competing phases and elements may have used any of our builds. Put on one zero, their energies agreed within 0.13 meV per atom in nine of ten, but about one magnetic run in fifty ended in another state."}, "notes": ["A learned potential took the relaxation's first steps, and DFT finished it. No distortion of lower symmetry was looked for, except any that an order of spins or orbitals brings, so the crystal may be unstable against one.", "The hull is built from a list of measured and predicted phases of these elements, in the same method. Most of those were relaxed by a learned potential and then loosely by DFT, which in a few left the potential's cell as it was.", "In our tests the cohesive energies of 22 transition metals missed by 0.4 eV per atom on average, and a compound carries its elements' errors in proportion.", "The states at the Fermi level are averaged over about 0.1 eV.", "A label such as Ga1 counts that element's sites, in the structure's order.", "The formation energy is relative to hcp Sc (ferromagnetic in r²SCAN, unlike the real metal; the moments lower that metal by about 40 meV per Sc atom), ferromagnetic fcc Co (lower in r²SCAN than its usual form) and α-Ga.", "Our list of phases has no other structure of this formula, so none was compared.", "r²SCAN puts the magnetic metals Cr, Fe and Co too low in energy beside many of their compounds, so one that has been made can seem unstable, most of all where that element is among its competing phases. In our tests, the formation energies of CoSb, Co₂P, Zr₂Co, HfCo₂, FeGe, FeSi and Cr₃Si lay about 0.1 to 0.2 eV per atom above measured ones, but those of Pt's alloys with Cr or Fe (CrPt₃, FePt, FePt₃ and Fe₃Pt) lay about as far below."], "values": {"formation_energy_eV_per_atom": -0.404, "energy_above_hull_meV_per_atom": 56, "cohesive_energy_eV_per_atom": 3.76, "band_gap_eV": 0.0, "states_at_fermi_level_per_eV_per_atom": 0.33, "unenhanced_sommerfeld_coefficient_mJ_per_K2_per_mol_of_atoms": 0.77, "density_g_per_cm3": 6.76, "volume_Å3_per_atom": 15.67, "magnetic_order": "none", "dimensions_of_bonding": 3, "is_polar": false, "nearest_neighbours_Å": {"Co–Ga": 2.31, "Ga–Ga": 2.58, "Sc–Ga": 2.86}, "neighbours": {"Sc": "13 Ga at 2.86 to 3.30 Å and 2 Co at 3.00 Å", "Co": "7 Ga (1 at 2.31, 2 at 2.35 and 4 at 2.44 Å) and 2 Sc at 3.00 Å", "Ga1": "8 Ga (4 at 2.74, 2 at 2.75 and 2 at 3.19 Å) and 4 Sc at 3.16 Å [distorted cuboctahedron]", "Ga2": "1 Co at 2.31 Å, 8 Ga (4 at 2.74 and 4 at 2.94 Å) and 3 Sc (1 at 2.86 and 2 at 3.30 Å)", "Ga3": "3 Co (1 at 2.35 and 2 at 2.44 Å), 6 Ga at 2.58 to 2.94 Å and 3 Sc (2 at 2.88 and 1 at 3.10 Å)"}, "shortest_distances_of_other_pairs_Å": {"Co–Co": 3.84, "Sc–Sc": 3.98}, "lowest_mixture_of_other_formulas": [{"formula": "ScCoGa5", "space_group": "P4/mmm", "share_of_atoms": 0.486, "formation_energy_eV_per_atom": -0.436, "structure_is_from": "the Materials Project"}, {"formula": "Sc2Co3Ga9", "space_group": "Cmcm", "share_of_atoms": 0.389, "formation_energy_eV_per_atom": -0.427, "structure_is_by_analogy": true}, {"formula": "Sc3CoGa5", "space_group": "P-62m", "share_of_atoms": 0.125, "formation_energy_eV_per_atom": -0.651, "structure_is_by_analogy": true}], "energy_above_that_mixture_meV_per_atom": 56}, "structure": {"cell": {"a": 3.982, "b": 14.829, "c": 6.371}, "sites": [["Sc", "4c", 0, 0.3743, 0.25], ["Co", "4c", 0, 0.7226, 0.25], ["Ga", "4a", 0, 0, 0], ["Ga", "4c", 0, 0.5669, 0.25], ["Ga", "8f", 0, 0.1844, 0.0478]], "relaxed_in": "r²SCAN", "before_relaxation": {"source": "a calculated one from the Alexandria database", "space_group": "Cmcm", "cell": {"a": 4.037, "b": 14.958, "c": 6.421}, "sites": [["Sc", "4c", 0, 0.3736, 0.25], ["Co", "4c", 0, 0.7218, 0.25], ["Ga", "4a", 0, 0, 0], ["Ga", "4c", 0, 0.5654, 0.25], ["Ga", "8f", 0, 0.184, 0.0467]]}}, "notes_on_the_results": {"notes": ["The relaxed crystal is itself among the listed phases, one from Alexandria.", "No lower state came from starting with parallel or opposed spins."]}, "run_times": {"relaxation_and_ground_state": ["The learned potential PET-OMat, first guess at the structure, which DFT may not use (12 atoms): 8 s on 4 vCPUs (AMD EPYC).", "r²SCAN single point, 11 runs: from 9 s (12 atoms, 200 k-points, light settings) to 74 s (24 atoms, 96 k-points, spin-polarised, light settings) on 4 vCPUs, summing to 6.0 min.", "r²SCAN single point (12 atoms, 480 k-points): 14 s on 16 vCPUs (AMD EPYC).", "r²SCAN single point (24 atoms, 96 k-points, spin-polarised, light settings): 4 s on one H100 GPU.", "r²SCAN relaxation (12 atoms, 240 k-points, 6 steps): 60 s on 4 vCPUs (Intel Xeon Platinum 8259CL).", "r²SCAN single point with band energies (12 atoms, 240 k-points, bands at 220 k-points): 51 s on 4 vCPUs (Intel Xeon Platinum 8259CL).", "Together these used 35 vCPU-minutes and 4 s of an H100."]}}